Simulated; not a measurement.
{"formula": "Pr5Sn3", "space_group": "P6_3/mcm", "property": "magnetic ground state among collinear orders", "method": {"name": "r²SCAN", "program": "our DFT code", "known_error": "On metals with no moment on V to Ni or in an f shell in our tests, it told rightly whether a magnet has a net moment or is an antiferromagnet in 4 of 7, gave moments to 7 of 18 that have no magnetic order, and made weak magnets' moments several times too large. Its competing phases and elements may have used one too. Put on one zero, their energies agreed within 0.13 meV per atom in nine of ten, but about one magnetic run in fifty ended in another state."}, "notes": ["The moments are spins alone, and a site's is that within a sphere whose radius is about 0.4 of its atom's shortest bond.", "A label such as Pr1 counts that element's sites, in the structure's order.", "The values with spin–orbit coupling rest on a further run, with no atom moved and the spins started along c. All the others leave it out. That run, and the one without it on the same k-points, are VASP's in r²SCAN, since our DFT code can't add it with our PAW files that hold 4f electrons in the core. VASP's hold them there too.", "Pr is calculated as trivalent, with its 4f electrons held in the core, so their moment and levels are left out. Its PAW file is pslibrary's, regenerated with an added f projector that was set by agreement with VASP.", "This is the lowest state found from eight collinear starts.", "The ground state's values with spin–orbit coupling are our DFT code's without it, plus the changes that VASP finds in r²SCAN, since our DFT code can't add it with our PAW files that hold 4f electrons in the core."], "caution": "Some of these results are doubtful; see the notes after them.", "values": {"magnetic_order_without_4f_moments": "ferromagnetic", "kind_of_order_is_decided_in_this_method": false, "net_moment_without_4f_moments_μB_per_formula_unit": 0.69, "magnetisation_without_4f_moments_T": 0.031, "site_moments_without_4f_moments_μB": {"Pr1": 0.08, "Pr2": 0.06}, "spin_polarisation_at_fermi_level_percent_without_4f_moments": -9, "with_spin_orbit": {"net_spin_moment_without_4f_moments_μB_per_formula_unit": 0.78}, "without_it_on_the_same_k_points": {"net_spin_moment_without_4f_moments_μB_per_formula_unit": 0.89}}, "structure": {"cell": {"a": 9.372, "c": 6.945}, "sites": [["Pr", "4d", "1/3", "2/3", 0], ["Pr", "6g", 0.2432, 0, 0.25], ["Sn", "6g", 0.6067, 0, 0.25]], "relaxed_in": "r²SCAN", "starting_structure": "a calculated one from the Materials Project"}, "ground_state": {"method": "r²SCAN", "program": "our DFT code", "energy_above_hull_meV_per_atom": 0}, "notes_on_the_results": {"notes": ["Its moments are too faint for the states to be ranked, so the kind of order isn't decided.", "Its only moments lie outside the 4f shells of Pr. The real crystal's order would be set by the 4f moments, which are left out.", "The polarisation is averaged over about 0.1 eV, and is negative since it favours the minority spin.", "DFT often gives a metal weak moments, outside its 4f shells, that the real one lacks, so this one's may not be real."]}}